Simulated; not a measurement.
{"formula": "Cu2ZrAl", "space_group": "Fm-3m", "property": "surface energy and work function", "of": {"face": "(1 0 0)", "terminations": ["2 Cu, with ZrAl at 1.55 Å beneath it as cut", "ZrAl, with 2 Cu at 1.55 Å beneath it as cut"]}, "method": {"name": "r²SCAN on a slab", "program": "dft", "known_error": "In our r²SCAN tests, work functions were 0.2 eV too low on average and up to 0.7 (37 faces of 16 crystals), and five elements' mean surface energies within 21% of measurement; compounds' are untested."}, "notes": ["The surface stress is rough: in our test on one face of a metal, it went from 0.8 to 1.9 N/m with the mesh and the thickness.", "The cut breaks 20.8 Cu–Al (2.69 Å), 20.8 Cu–Zr (2.69 Å), 10.4 Cu–Cu (3.10 Å) and 10.4 Zr–Al (3.10 Å) bonds per nm², for the two new faces together.", "The slab's two sides differ, so its energy and stress are their means, and any pair of numbers is in the order of the terminations.", "The slab is bare and stoichiometric. A learned potential (PET-OMat) chose its cut and starting positions, from which r²SCAN relaxed it, with its middle held. A reconstruction may have been missed, and no other thickness was tried."], "values": {"mean_surface_energy_J_per_m2": 2.0, "work_function_eV": [4.51, 3.86], "mean_tensile_surface_stress_averaged_over_directions_N_per_m": 3.0, "outer_atoms_move_out_from_slab_middle_A": [{"Cu": -0.07}, {"Zr": 0.02, "Al": -0.03}]}, "structure": {"cell": {"a": 6.203}, "sites": [["Cu", "8c", 0.25, 0.25, 0.25], ["Zr", "4a", 0, 0, 0], ["Al", "4b", 0.5, 0.5, 0.5]], "relaxed_in": "r²SCAN", "starting_structure": "a calculated one from the Materials Project", "slab": {"atoms": 20, "thickness_A": 15.5, "surface_cell": {"a": 4.39, "b": 4.39, "gamma": 90.0}}}, "ground_state": {"method": "r²SCAN", "program": "dft", "energy_above_hull_meV_per_atom": 8, "magnetic_order": "none"}, "run_times": {"this_property": ["The learned potential PET-OMat, first guess at the structure, which DFT may not use (4 atoms): 8 s on 4 vCPUs (Intel Xeon).", "The learned potential PET-OMat, screening and relaxations of candidate slabs, 3 runs (at most 112 atoms): from 31 s (1 face) to 87 s (8 faces) on 16 vCPUs, summing to 2.7 min.", "r²SCAN relaxation in a fixed cell, 3 runs (cell with vacuum): from 16 s (16 atoms, 81 k-points, 5 steps) to 32 s (28 atoms, 54 k-points, 4 steps) on 16 vCPUs (AMD EPYC), summing to 67 s.", "r²SCAN single point, 2 runs (cell with vacuum): 20 s (20 atoms, 169 k-points) and 39 s (28 atoms, 117 k-points) on 16 vCPUs (AMD EPYC).", "r²SCAN single point, 4 runs: from 30 s (4 atoms, 3,211 k-points) to 54 s (16 atoms, 169 k-points, cell with vacuum) on 4 vCPUs (AMD EPYC), summing to 2.8 min.", "Together these used 89 vCPU-minutes.", "These runs were for 3 cuts of its faces together."]}}